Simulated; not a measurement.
{"formula": "Ag2CoCr2S6", "space_group": "C2/m", "property": "Bader charges", "method": {"name": "r²SCAN, with Bader's analysis of the density", "program": "our DFT code", "known_error": "In our tests on over 100 crystals, our DFT code's and VASP's mean charges of an element differed by 0.01 e in the median, and by about 0.3 e at most, in perchlorates, where our DFT code's match a calculation with all the electrons."}, "notes": ["A Bader charge is not an oxidation state: in a salt it's usually smaller, and in an alloy it also counts how the atoms share the space.", "Our own script averages the atoms' charges, and gives any maximum of the density on a bond between two like atoms of a non-metal or metalloid to those atoms.", "Electrons between the atoms, as in an electride, count as an atom's unless the density has a maximum there.", "The remaining notes are on the crystal's structure and ground state.", "r²SCAN can give a metal moments that are too large, or that the real one lacks, and can choose the wrong order."], "caution": "The crystal's structure or ground state is in some doubt; see the notes after the results.", "structure": {"cell": {"a": 5.973, "b": 9.988, "c": 7.274, "beta": 100.34}, "sites": [["Ag", "4g", 0, 0.1558, 0], ["Co", "2c", 0, 0, 0.5], ["Cr", "4h", 0, 0.3483, 0.5], ["S", "4i", 0.3507, 0, 0.6891], ["S", "8j", 0.1223, 0.163, 0.3278]], "relaxed_in": "r²SCAN", "starting_structure": "a calculated one from the Alexandria database"}, "values": {"mean_charges_e": {"Ag": 0.39, "Co": 0.84, "Cr": 1.41, "S": -0.74}, "mean_basin_volumes_Å3": {"Ag": 25.9, "Co": 8.9, "Cr": 9.3, "S": 22.4}}, "ground_state": {"method": "r²SCAN", "program": "our DFT code", "energy_above_hull_meV_per_atom": 68, "magnetic_order": "ferromagnetic", "kind_of_order_is_decided_in_this_method": false}, "notes_on_the_results": {"notes": ["The remaining notes are on the crystal's structure and ground state.", "The magnetic order is undecided, since the lowest states are too close to rank with confidence.", "The ground state's bands, in r²SCAN, touch or overlap only slightly, and that functional can close a real gap."]}, "run_times": {"this_property": ["Our DFT code, r²SCAN single point with Bader charges (11 atoms, 512 k-points, spin-polarised): 59 s on 16 vCPUs (AMD EPYC)."]}}